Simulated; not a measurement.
{"formula": "HgZnTe2", "space_group": "Cm", "property": "band gap under pressure", "method": {"name": "r²SCAN+rVV10, from cells of slightly less and more volume with the shape and atoms relaxed, at 0 K", "program": "dft", "known_error": "In our tests of r²SCAN on nine mostly stiff crystals without moments, the gap's dE/d ln V was on average 1.0 eV from the measured one and its dE/dP 7 meV per GPa, though a soft crystal's error per GPa can be many times that."}, "notes": ["The remaining notes are on the crystal's structure and ground state.", "The ground state's two gaps alone don't show whether spin–orbit coupling has inverted the bands.", "Without spin–orbit coupling, a narrow gap in r²SCAN+rVV10 of a compound of Sb, Te, Hg or Tl can be too wide as well as too narrow.", "With spin–orbit coupling a gap in r²SCAN+rVV10 is usually too narrow, unless the bands are inverted, so it needn't be nearer the real one than the gap without."], "caution": "Some of these results are doubtful; see the notes after them.", "values": {"gap_slope_with_pressure_meV_per_GPa": 72.2, "gap_slope_with_log_volume_eV": -3.43, "least_direct_gap_slope_with_log_volume_eV": -3.43, "hydrostatic_bulk_modulus_GPa": 47.5}, "structure": {"cell": {"a": 14.747, "b": 4.436, "c": 7.739, "beta": 99.67}, "sites": [["Hg", "2a", 0, 0, 0], ["Hg", "2a", 0.2449, 0, 0.7335], ["Zn", "2a", 0.4938, 0, 0.4837], ["Zn", "2a", 0.7486, 0, 0.2426], ["Te", "2a", 0.194, 0, 0.0683], ["Te", "2a", 0.4384, 0, 0.7892], ["Te", "2a", 0.6747, 0, 0.5302], ["Te", "2a", 0.9301, 0, 0.3169]], "relaxed_in": "r²SCAN+rVV10", "starting_structure": "a calculated one from the Alexandria database"}, "ground_state": {"method": "r²SCAN+rVV10", "program": "dft", "energy_above_hull_meV_per_atom": 8, "band_gap_eV": 0.51, "band_gap_with_spin_orbit_eV": 0.29, "magnetic_order": "none"}, "notes_on_the_results": {"notes": ["With 2% less and more volume (steps of 0.02 in ln V), and the shape and atoms relaxed, the pressure changes by +0.99 and −0.90 GPa, which is a bulk modulus of 47.5 GPa. Each 1% of volume changes a by 0.33%, b by 0.36% and c by 0.31%, and the angles too.", "The r²SCAN+rVV10 gap changes by +69 meV when squeezed and by −68 meV when stretched, so dE/d ln V is −3.43 eV and dE/dP is 72.2 meV per GPa.", "The gap stays direct, so the least direct gap has nearly the same slope.", "Spin–orbit coupling may invert the bands, and these values, which leave it out, could then be far off."]}, "run_times": {"this_property": ["r²SCAN+rVV10 relaxation in a fixed cell, 7 runs (8 atoms, 160 k-points): from 17 s (1 step) to 32 s (4 steps) on 16 vCPUs (AMD EPYC), summing to 2.9 min.", "r²SCAN+rVV10 single point with band energies, 3 runs (8 atoms, 96 k-points, bands at 44 k-points): 11 s each on 16 vCPUs (AMD EPYC), summing to 33 s.", "Together these used 55 vCPU-minutes."]}}